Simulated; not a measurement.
{"formula": "SrUCl6", "space_group": "R-3", "property": "magnetic ordering temperature, exchange couplings and magnons", "method": {"name": "r²SCAN+U (U = 1 eV on uranium) fit to collinear orders' energies, with a classical Monte Carlo", "program": "The DFT code and UppASD 6.0.2", "known_error": "Our tests had too few crystals with such spins to give its error."}, "notes": ["These values belong to the calculated collinear order, which may well not be the real one, and another order would have others.", "The couplings are from the energies of collinear orders, with the relaxed crystal held. 10 runs were made, in cells of up to 32 atoms. The k-meshes have 12 to 25 points.", "The remaining notes are on the crystal's structure and ground state.", "The ground state's moments on uranium are the spins alone, without the orbital moments that spin–orbit coupling brings. The real moments on uranium, and their order, may be quite different, or they may vanish.", "In our tests on UO₂, CeO₂ and CeF₃, the gap in r²SCAN+U was about 1 to 3 eV too narrow (against the measured gaps in Chen and Kaltsoyannis, J. Phys. Chem. C 126, 11426, 2022; Lukens et al., Chemical Science, 2023; and Itoh et al., Journal of Luminescence, 2009).", "With spin–orbit coupling a gap in r²SCAN+U is usually too narrow, so it needn't be nearer the real one than the gap without.", "r²SCAN+U can choose the wrong magnetic order, or give one to a crystal that really has none."], "caution": "Some of these results are doubtful; see the notes after them.", "values": {"curie_temperature_K": null}, "structure": {"cell": {"a": 6.745, "c": 19.366}, "sites": [["Sr", "3a", 0, 0, 0], ["U", "3b", 0, 0, 0.5], ["Cl", "18f", -0.0143, 0.3097, 0.5799]], "relaxed_in": "r²SCAN+U (U = 1 eV on uranium)", "starting_structure": "a calculated one from the Alexandria database"}, "ground_state": {"method": "r²SCAN+U", "program": "dft", "energy_above_hull_meV_per_atom": 23, "magnetic_order": "ferromagnetic", "kind_of_order_is_decided_in_this_method": false}, "notes_on_the_results": {"notes": ["The fit is too poor for any of the figures below to be given as a value. Such a misfit comes from couplings of more than two spins, from orbitals that are filled differently in different orders, or from longer couplings than could be fitted.", "They are fitted to E = −Σ J e·e over pairs of unit vectors, so a positive J favours parallel spins. There are 2 couplings, out to 7.5 Å, which take in those of longer bonds. Of the couplings, 1 is too small to tell from none, and taken as none. The fit misses the energies by 0.01 meV per spin, where those energies span 0.03 meV per spin. The spins are U 2.0 μB, by the orders' net moments. Spin–orbit coupling is left out, and the functional describes the f moments of U badly, so what follows may be far from the truth.", "No coupling reaches 0.01 meV, so its spins are as good as free, and there are no values.", "The remaining notes are on the crystal's structure and ground state.", "The magnetic order is undecided, since the lowest states are too close to rank with confidence."]}, "run_times": {"this_property": ["r²SCAN+U single point, 8 runs (spin-polarised): from 20 s to 1.9 min (both of those: 32 atoms, 12 k-points) on 16 vCPUs, summing to 5.9 min.", "r²SCAN+U single point, 2 runs (16 atoms, 25 k-points, spin-polarised): 48 to 57 s each on 4 vCPUs (Intel Xeon).", "Together these used 1.7 vCPU-hours."]}}